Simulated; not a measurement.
{"formula": "La3Ga5SiO14", "space_group": "P3", "property": "Seebeck coefficient against doping and temperature", "of": {"carriers": "holes"}, "method": {"name": "Boltzmann equation at a constant relaxation time, on HSE06's bands with spin–orbit coupling, as our own script fitted them to its levels and r²SCAN's", "program": "The DFT code and BoltzTraP2 26.3.1", "known_error": "In our only tests with gaps over 1 eV in r²SCAN, on three oxides and TiCoSb, whose gaps reach 2.2 eV, it fell short of all 14 measured coefficients, typically by a third."}, "notes": ["BoltzTraP2 interpolated the bands from 106 k-points that symmetry leaves distinct, and misses further points near the edges by about 2 meV.", "Each mass is that of one parabolic band with as many holes and the same conductivity or Seebeck coefficient.", "The values without an axis are for grains of all orientations side by side.", "While one sign of carrier conducts, the coefficient depends on how the relaxation time changes with energy, and not on its length. The second set of values has scattering in proportion to the density of states, which in doped crystals missed measurements by more, nearly always falling short, and sometimes had the wrong sign.", "Doping only moves the Fermi level in the static crystal's bands, which is crude at 10²¹ per cm³. Phonon drag and polarons are left out, and whether the crystal can be so doped or so heated isn't calculated.", "The remaining notes are on the crystal's structure and ground state.", "The gap in r²SCAN is typically 20 to 30% too narrow, by our tests."], "caution": "Some of these results are doubtful; see the notes after them.", "structure": {"cell": {"a": 8.182, "c": 5.086}, "sites": [["La", "3d", 0.329, 0.0819, 0], ["Ga", "1a", 0, 0, 0.4862], ["Ga", "1b", "1/3", "2/3", 1.0194], ["Ga", "3d", 0.098, 0.6648, 0.5038], ["Si", "1c", "2/3", "1/3", 0.5542], ["O", "1a", 0, 0, 0.8424], ["O", "1c", "2/3", "1/3", 0.2372], ["O", "3d", -0.0067, 0.7928, 0.3346], ["O", "3d", 0.121, 0.5078, 0.2707], ["O", "3d", 0.2122, 0.4378, 0.7992], ["O", "3d", 0.5137, 0.3811, 0.6917]], "relaxed_in": "r²SCAN", "starting_structure": "a calculated one from the Materials Project"}, "values": {"net_doping_per_cm3": [1e+18, 1e+19, 1e+20, 1e+21], "seebeck_coefficient_microvolt_per_K": {"300 K": [756, 557, 358, 159], "600 K": [813, 615, 416, 218], "900 K": [850, 652, 453, 256]}, "seebeck_coefficient_with_scattering_by_density_of_states_microvolt_per_K": {"300 K": [734, 536, 337, 134], "600 K": [792, 594, 396, 198], "900 K": [835, 637, 439, 242]}, "seebeck_coefficient_by_axis_microvolt_per_K": {"a": {"300 K": [815, 617, 418, 218], "600 K": [848, 650, 451, 250], "900 K": [867, 668, 470, 269]}, "c": {"300 K": [740, 542, 343, 140], "600 K": [798, 600, 401, 203], "900 K": [842, 643, 445, 248]}}, "conductivity_over_relaxation_time_1e18_per_ohm_m_s": {"300 K": [0.0049, 0.048, 0.48, 4.4], "600 K": [0.0029, 0.029, 0.29, 2.7], "900 K": [0.002, 0.02, 0.2, 1.9]}, "conductivity_over_relaxation_time_by_axis_1e18_per_ohm_m_s": {"a": {"300 K": [0.0015, 0.015, 0.15, 1.6], "600 K": [0.0013, 0.013, 0.13, 1.3], "900 K": [0.001, 0.01, 0.1, 1.0]}, "c": {"300 K": [0.012, 0.12, 1.1, 9.9], "600 K": [0.0061, 0.061, 0.6, 5.4], "900 K": [0.004, 0.04, 0.4, 3.7]}}, "fermi_level_below_the_valence_band_top_eV": {"300 K": [-0.18, -0.12, -0.06, 0.01], "600 K": [-0.41, -0.29, -0.17, -0.05], "900 K": [-0.66, -0.48, -0.3, -0.12]}, "conductivity_mass_in_electron_masses": {"300 K": [5.8, 5.8, 5.9, 6.5], "600 K": [9.7, 9.7, 9.7, 11], "900 K": [14, 14, 14, 15]}, "seebeck_mass_in_electron_masses": {"300 K": [7.6, 7.6, 7.5, 6.6], "600 K": [5.9, 5.9, 5.9, 5.6], "900 K": [5.3, 5.3, 5.3, 5.1]}, "highest_power_factor_over_relaxation_time_1e10_W_per_m_K2_s": {"300 K": 11, "600 K": 13, "900 K": 12}, "doping_at_that_power_factor_per_cm3": {"300 K": 7e+20, "600 K": 1e+21, "900 K": 1e+21}, "seebeck_coefficient_at_that_power_factor_microvolt_per_K": {"300 K": 189, "600 K": 218, "900 K": 256}, "gap_of_these_bands_eV": 5.53}, "ground_state": {"method": "r²SCAN", "program": "dft", "energy_above_hull_meV_per_atom": 1, "magnetic_order": "none"}, "notes_on_the_results": {"notes": ["The holes are so heavy that they may hop rather than move in bands, which the calculation assumes.", "The bands are r²SCAN's, corrected by a fit to HSE06's own levels at 48 k-points. Near the edges the fit misses a point that is left out of it by about 10 meV, on average.", "The bands have a gap of 5.53 eV, against a gap of 4.48 eV in r²SCAN with spin–orbit coupling. HSE06 places f bands only roughly, so these results would be unreliable if the narrow f bands of La lay near a band edge, which this calculation doesn't tell.", "Within 0.3 eV of their top, the valence bands have maxima at Γ (one valley), at A (one valley, 0.01 eV lower), at A (one valley, 0.04 eV lower), at Γ (one valley, 0.12 eV lower) and further off at other points. Valleys with a barrier of under 15 meV between them count as one.", "The highest power factor is sought among the dopings of 10¹⁷ to 10²¹ per cm³ that give the coefficient the carriers' own sign, and leave the Fermi level within 0.5 eV of the gap. At 600 and 900 K it is still rising at one of those limits."]}, "run_times": {"this_property": ["r²SCAN+SOC single point with band energies, 7 runs (23 atoms, 36 k-points): from 23 s (bands at 4 k-points) to 86 s (bands at 6 k-points) on 16 vCPUs (Intel Xeon), summing to 6.3 min.", "Gaussian-process model of a hybrid's correction to the bands, 4 runs: 1 to 2 s each on 4 vCPUs (Intel Xeon), summing to 6 s.", "HSE06+SOC single point with band energies, 6 runs (23 atoms, 16 k-points, light settings): from 3.6 min (bands at 6 k-points) to 5.2 min (bands at 9 k-points) on 32 vCPUs (Intel Xeon), summing to 25 min.", "BoltzTraP2, band interpolation and Boltzmann transport (23 atoms, 32 bands, 106 irreducible k-points): 7 s on 4 vCPUs (Intel Xeon).", "BoltzTraP2, band interpolation and search for valleys (23 atoms, 32 bands, 106 irreducible k-points): 3 s on 4 vCPUs (Intel Xeon).", "Together these used 15 vCPU-hours."]}}